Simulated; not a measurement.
{"series": "On fluorinated α-Al₂O₃(0001), with 10.2 F per nm², Al(CH₃)₂L hands one L to one Al atom, and leaves with one of the surface's halogen atoms", "what_changes": "the ligand L", "about": "These values are gathered from the members' own records, and the series may have further members that aren't given here. A pair of members is compared in the methods that have both. The methods disagree on it if two put it in opposite orders, each by more than any stated margin, and it's otherwise too close to tell if one is within that margin. Signs are counted likewise. A percentage is null where the mean size is within the margin. Agreement between methods doesn't show that they're right.", "quantities": [{"quantity": "the barrier from the lowest earlier minimum on the surface to the saddle, in eV", "methods_and_checks": ["A model of a step in thermal atomic layer etching. Materials and reagents are varied systematically, so this pair needn't be a known or workable etch. A star marks what is bound to the surface. Each gas is the one written molecule, though some would condense or form dimers, as those of Al and Ga do strongly. Plane-wave PAW DFT on slabs in the DFT code, with no zero-point terms. A learned potential proposed the structures, r²SCAN+rVV10 converged them, and any other method is a single point on those. This sort missed our check against the temperatures at which chlorosilanes begin to exchange Cl for F on fluoride powders, which tests only an order. Over 14 cases, the path's highest point over the free reagent in r²SCAN+rVV10 put 16 of 22 like pairs (73%) in the measured order, where the mark was 75% and chance gives 50%. No other reagent or sort of surface was tested. Si(CH₃)₄, which doesn't react, lay above SiCl₄ on 5 of the 5 fluorides that have both values, where the mark was 5 of 6. No single step's measured barrier was found. RPBE has no dispersion term, so can put a state that dispersion binds, as it does a large adsorbed molecule, far too high. The methods' agreement is therefore also counted without it. A search with twice the effort and another seed led DFT to a highest saddle or a product over 0.1 eV lower in 8 of 28 repeated cases (by up to 1.19 eV), and to another sort of outcome in 3. On bare oxides alone, it found a lower one in 4 of 7. "], "members": [{"member": "CH₃", "note": "No reliable value was found."}, {"member": "Cl", "note": "F* + AlCl(CH₃)₂ → Cl* + AlF(CH₃)₂. Al goes to a terminal F of the same Al atom. The Al–F bond is already made at the path's start, and its forming may have a barrier. In r²SCAN+rVV10 this path's own products lie 1.6 eV above the saddle. It's on the prepared surface, which can rebuild to a lower form. Its own record lists a doubt.", "r²SCAN+rVV10": 0.12, "HSE06-D3(BJ)": 0.15, "rev-vdW-DF2": 0.14, "RPBE": 0.22, "ωB97M-V": 0.09}, {"member": "H", "note": "F* + AlH(CH₃)₂ → H* + AlF(CH₃)₂. Al goes to a terminal F of the same Al atom. The Al–F bond is already made at the path's start, and its forming may have a barrier. In r²SCAN+rVV10 this path's own products lie 1.4 eV above the saddle. It's on the prepared surface, which can rebuild to a lower form. Its own record lists a doubt. Its saddle is very loose, or another motion's.", "r²SCAN+rVV10": 0.23, "HSE06-D3(BJ)": 0.28, "rev-vdW-DF2": 0.21, "RPBE": 0.29, "ωB97M-V": 0.17}], "agreement": {"margin": 0.03, "all methods but RPBE": {"on_each_member's_sign": {"agree": 2, "disagree": 0}, "on_each_pair's_order": {"agree": 1, "disagree": 0}}, "all methods": {"on_each_member's_sign": {"agree": 2, "disagree": 0}, "on_each_pair's_order": {"agree": 1, "disagree": 0}}, "HSE06-D3(BJ) against r²SCAN+rVV10": {"on_each_member's_sign": {"agree": 2, "disagree": 0}, "on_each_pair's_order": {"agree": 1, "disagree": 0}, "mean_difference": 0.04, "mean_absolute_difference_as_percent_of_the_mean_size": 22.9, "mean_absolute_difference_in_changes_between_members_as_percent_of_their_mean_size": 18.2}, "rev-vdW-DF2 against r²SCAN+rVV10": {"on_each_member's_sign": {"agree": 2, "disagree": 0}, "on_each_pair's_order": {"agree": 1, "disagree": 0}, "mean_difference": 0.0, "mean_absolute_difference_as_percent_of_the_mean_size": 11.4, "mean_absolute_difference_in_changes_between_members_as_percent_of_their_mean_size": 36.4}, "ωB97M-V against r²SCAN+rVV10": {"on_each_member's_sign": {"agree": 2, "disagree": 0}, "on_each_pair's_order": {"agree": 1, "disagree": 0}, "mean_difference": -0.045, "mean_absolute_difference_as_percent_of_the_mean_size": 25.7, "mean_absolute_difference_in_changes_between_members_as_percent_of_their_mean_size": 27.3}, "RPBE against r²SCAN+rVV10": {"on_each_member's_sign": {"agree": 2, "disagree": 0}, "on_each_pair's_order": {"agree": 1, "disagree": 0}, "mean_difference": 0.08, "mean_absolute_difference_as_percent_of_the_mean_size": 45.7, "mean_absolute_difference_in_changes_between_members_as_percent_of_their_mean_size": 36.4}}}, {"quantity": "the largest rise on the whole way from the reactants to the products, any desorption included, in eV", "methods_and_checks": ["A model of a step in thermal atomic layer etching. Materials and reagents are varied systematically, so this pair needn't be a known or workable etch. A star marks what is bound to the surface. Each gas is the one written molecule, though some would condense or form dimers, as those of Al and Ga do strongly. Plane-wave PAW DFT on slabs in the DFT code, with no zero-point terms. A learned potential proposed the structures, r²SCAN+rVV10 converged them, and any other method is a single point on those. This sort missed our check against the temperatures at which chlorosilanes begin to exchange Cl for F on fluoride powders, which tests only an order. Over 14 cases, the path's highest point over the free reagent in r²SCAN+rVV10 put 16 of 22 like pairs (73%) in the measured order, where the mark was 75% and chance gives 50%. No other reagent or sort of surface was tested. Si(CH₃)₄, which doesn't react, lay above SiCl₄ on 5 of the 5 fluorides that have both values, where the mark was 5 of 6. No single step's measured barrier was found. RPBE has no dispersion term, so can put a state that dispersion binds, as it does a large adsorbed molecule, far too high. The methods' agreement is therefore also counted without it. A search with twice the effort and another seed led DFT to a highest saddle or a product over 0.1 eV lower in 8 of 28 repeated cases (by up to 1.19 eV), and to another sort of outcome in 3. On bare oxides alone, it found a lower one in 4 of 7. "], "members": [{"member": "CH₃", "note": "F* + Al(CH₃)₃ → CH₃* + AlF(CH₃)₂. Al goes to a terminal F of the same Al atom. The Al–F bond is already made at the path's start, and its forming may have a barrier. In r²SCAN+rVV10 this path's own products lie 0.9 eV above the saddle. It's on the prepared surface, which can rebuild to a lower form. In r²SCAN+rVV10 it is the leaving molecule's desorption (with any later settling of the surface), after the exchange, from the most strongly bound state that a separate search found, into which no path was calculated. Along the path alone it's 1.21 eV. Its own record lists a doubt.", "r²SCAN+rVV10": 2.0, "HSE06-D3(BJ)": 1.95, "rev-vdW-DF2": 1.72, "RPBE": 1.03, "ωB97M-V": 1.94}, {"member": "Cl", "note": "F* + AlCl(CH₃)₂ → Cl* + AlF(CH₃)₂. Al goes to a terminal F of the same Al atom. The Al–F bond is already made at the path's start, and its forming may have a barrier. In r²SCAN+rVV10 this path's own products lie 1.6 eV above the saddle. It's on the prepared surface, which can rebuild to a lower form. Its own record lists a doubt.", "r²SCAN+rVV10": 2.02, "HSE06-D3(BJ)": 1.94, "rev-vdW-DF2": 1.68, "RPBE": 0.82, "ωB97M-V": 1.97}, {"member": "H", "note": "F* + AlH(CH₃)₂ → H* + AlF(CH₃)₂. Al goes to a terminal F of the same Al atom. The Al–F bond is already made at the path's start, and its forming may have a barrier. In r²SCAN+rVV10 this path's own products lie 1.4 eV above the saddle. It's on the prepared surface, which can rebuild to a lower form. Its own record lists a doubt.", "r²SCAN+rVV10": 1.98, "HSE06-D3(BJ)": 1.92, "rev-vdW-DF2": 1.64, "RPBE": 0.88, "ωB97M-V": 1.92}], "agreement": {"margin": 0.03, "all methods but RPBE": {"on_each_member's_sign": {"agree": 3, "disagree": 0}, "on_each_pair's_order": {"agree": 0, "disagree": 0, "too_close_to_tell": 3}}, "all methods": {"on_each_member's_sign": {"agree": 3, "disagree": 0}, "on_each_pair's_order": {"agree": 0, "disagree": 1, "too_close_to_tell": 2}}, "HSE06-D3(BJ) against r²SCAN+rVV10": {"on_each_member's_sign": {"agree": 3, "disagree": 0}, "on_each_pair's_order": {"agree": 0, "disagree": 0, "too_close_to_tell": 3}, "mean_difference": -0.0633, "mean_absolute_difference_as_percent_of_the_mean_size": 3.2, "mean_absolute_difference_in_changes_between_members_as_percent_of_their_mean_size": null}, "rev-vdW-DF2 against r²SCAN+rVV10": {"on_each_member's_sign": {"agree": 3, "disagree": 0}, "on_each_pair's_order": {"agree": 1, "disagree": 0, "too_close_to_tell": 2}, "mean_difference": -0.32, "mean_absolute_difference_as_percent_of_the_mean_size": 16.0, "mean_absolute_difference_in_changes_between_members_as_percent_of_their_mean_size": null}, "ωB97M-V against r²SCAN+rVV10": {"on_each_member's_sign": {"agree": 3, "disagree": 0}, "on_each_pair's_order": {"agree": 1, "disagree": 0, "too_close_to_tell": 2}, "mean_difference": -0.0567, "mean_absolute_difference_as_percent_of_the_mean_size": 2.8, "mean_absolute_difference_in_changes_between_members_as_percent_of_their_mean_size": null}, "RPBE against r²SCAN+rVV10": {"on_each_member's_sign": {"agree": 3, "disagree": 0}, "on_each_pair's_order": {"agree": 0, "disagree": 1, "too_close_to_tell": 2}, "mean_difference": -1.09, "mean_absolute_difference_as_percent_of_the_mean_size": 54.5, "mean_absolute_difference_in_changes_between_members_as_percent_of_their_mean_size": null}}}, {"quantity": "the saddle's energy from the gas, in eV", "methods_and_checks": ["A model of a step in thermal atomic layer etching. Materials and reagents are varied systematically, so this pair needn't be a known or workable etch. A star marks what is bound to the surface. Each gas is the one written molecule, though some would condense or form dimers, as those of Al and Ga do strongly. Plane-wave PAW DFT on slabs in the DFT code, with no zero-point terms. A learned potential proposed the structures, r²SCAN+rVV10 converged them, and any other method is a single point on those. This sort missed our check against the temperatures at which chlorosilanes begin to exchange Cl for F on fluoride powders, which tests only an order. Over 14 cases, the path's highest point over the free reagent in r²SCAN+rVV10 put 16 of 22 like pairs (73%) in the measured order, where the mark was 75% and chance gives 50%. No other reagent or sort of surface was tested. Si(CH₃)₄, which doesn't react, lay above SiCl₄ on 5 of the 5 fluorides that have both values, where the mark was 5 of 6. No single step's measured barrier was found. RPBE has no dispersion term, so can put a state that dispersion binds, as it does a large adsorbed molecule, far too high. The methods' agreement is therefore also counted without it. A search with twice the effort and another seed led DFT to a highest saddle or a product over 0.1 eV lower in 8 of 28 repeated cases (by up to 1.19 eV), and to another sort of outcome in 3. On bare oxides alone, it found a lower one in 4 of 7. "], "members": [{"member": "CH₃", "note": "No reliable value was found."}, {"member": "Cl", "note": "F* + AlCl(CH₃)₂ → Cl* + AlF(CH₃)₂. Al goes to a terminal F of the same Al atom. The Al–F bond is already made at the path's start, and its forming may have a barrier. In r²SCAN+rVV10 this path's own products lie 1.6 eV above the saddle. It's on the prepared surface, which can rebuild to a lower form. Its own record lists a doubt.", "r²SCAN+rVV10": -1.65, "HSE06-D3(BJ)": -1.63, "rev-vdW-DF2": -1.41, "RPBE": -0.54, "ωB97M-V": -1.66}, {"member": "H", "note": "F* + AlH(CH₃)₂ → H* + AlF(CH₃)₂. Al goes to a terminal F of the same Al atom. The Al–F bond is already made at the path's start, and its forming may have a barrier. In r²SCAN+rVV10 this path's own products lie 1.4 eV above the saddle. It's on the prepared surface, which can rebuild to a lower form. Its own record lists a doubt. Its saddle is very loose, or another motion's.", "r²SCAN+rVV10": -1.6, "HSE06-D3(BJ)": -1.57, "rev-vdW-DF2": -1.43, "RPBE": -0.79, "ωB97M-V": -1.6}], "agreement": {"margin": 0.03, "all methods but RPBE": {"on_each_member's_sign": {"agree": 2, "disagree": 0}, "on_each_pair's_order": {"agree": 0, "disagree": 0, "too_close_to_tell": 1}}, "all methods": {"on_each_member's_sign": {"agree": 2, "disagree": 0}, "on_each_pair's_order": {"agree": 0, "disagree": 1}}, "HSE06-D3(BJ) against r²SCAN+rVV10": {"on_each_member's_sign": {"agree": 2, "disagree": 0}, "on_each_pair's_order": {"agree": 1, "disagree": 0}, "mean_difference": 0.025, "mean_absolute_difference_as_percent_of_the_mean_size": 1.5, "mean_absolute_difference_in_changes_between_members_as_percent_of_their_mean_size": 20.0}, "rev-vdW-DF2 against r²SCAN+rVV10": {"on_each_member's_sign": {"agree": 2, "disagree": 0}, "on_each_pair's_order": {"agree": 0, "disagree": 0, "too_close_to_tell": 1}, "mean_difference": 0.205, "mean_absolute_difference_as_percent_of_the_mean_size": 12.6, "mean_absolute_difference_in_changes_between_members_as_percent_of_their_mean_size": 140.0}, "ωB97M-V against r²SCAN+rVV10": {"on_each_member's_sign": {"agree": 2, "disagree": 0}, "on_each_pair's_order": {"agree": 1, "disagree": 0}, "mean_difference": -0.005, "mean_absolute_difference_as_percent_of_the_mean_size": 0.3, "mean_absolute_difference_in_changes_between_members_as_percent_of_their_mean_size": 20.0}, "RPBE against r²SCAN+rVV10": {"on_each_member's_sign": {"agree": 2, "disagree": 0}, "on_each_pair's_order": {"agree": 0, "disagree": 1}, "mean_difference": 0.96, "mean_absolute_difference_as_percent_of_the_mean_size": 59.1, "mean_absolute_difference_in_changes_between_members_as_percent_of_their_mean_size": 600.0}}}, {"quantity": "the adsorption energy, in eV", "methods_and_checks": ["A model of a step in thermal atomic layer etching. Materials and reagents are varied systematically, so this pair needn't be a known or workable etch. A star marks what is bound to the surface. Each gas is the one written molecule, though some would condense or form dimers, as those of Al and Ga do strongly. Plane-wave PAW DFT on slabs in the DFT code, with no zero-point terms. A learned potential proposed the structures, r²SCAN+rVV10 converged them, and any other method is a single point on those. This sort missed our check against the temperatures at which chlorosilanes begin to exchange Cl for F on fluoride powders, which tests only an order. Over 14 cases, the path's highest point over the free reagent in r²SCAN+rVV10 put 16 of 22 like pairs (73%) in the measured order, where the mark was 75% and chance gives 50%. No other reagent or sort of surface was tested. Si(CH₃)₄, which doesn't react, lay above SiCl₄ on 5 of the 5 fluorides that have both values, where the mark was 5 of 6. No single step's measured barrier was found. RPBE has no dispersion term, so can put a state that dispersion binds, as it does a large adsorbed molecule, far too high. The methods' agreement is therefore also counted without it. A search with twice the effort and another seed led DFT to a highest saddle or a product over 0.1 eV lower in 8 of 28 repeated cases (by up to 1.19 eV), and to another sort of outcome in 3. On bare oxides alone, it found a lower one in 4 of 7. "], "members": [{"member": "CH₃", "note": "No reliable value was found."}, {"member": "Cl", "note": "F* + AlCl(CH₃)₂ → Cl* + AlF(CH₃)₂. The gas is bound as an adduct, by its Al to the surface's F. It's on the prepared surface, which can rebuild to a lower form. Its own record lists a doubt.", "r²SCAN+rVV10": -1.77, "HSE06-D3(BJ)": -1.78, "rev-vdW-DF2": -1.55, "RPBE": -0.76, "ωB97M-V": -1.75}, {"member": "H", "note": "F* + AlH(CH₃)₂ → H* + AlF(CH₃)₂. The gas is bound as an adduct, by its Al to the surface's F. It's on the prepared surface, which can rebuild to a lower form. Its own record lists a doubt.", "r²SCAN+rVV10": -1.83, "HSE06-D3(BJ)": -1.86, "rev-vdW-DF2": -1.64, "RPBE": -1.07, "ωB97M-V": -1.77}], "agreement": {"margin": 0.03, "all methods but RPBE": {"on_each_member's_sign": {"agree": 2, "disagree": 0}, "on_each_pair's_order": {"agree": 0, "disagree": 0, "too_close_to_tell": 1}}, "all methods": {"on_each_member's_sign": {"agree": 2, "disagree": 0}, "on_each_pair's_order": {"agree": 0, "disagree": 0, "too_close_to_tell": 1}}, "HSE06-D3(BJ) against r²SCAN+rVV10": {"on_each_member's_sign": {"agree": 2, "disagree": 0}, "on_each_pair's_order": {"agree": 1, "disagree": 0}, "mean_difference": -0.02, "mean_absolute_difference_as_percent_of_the_mean_size": 1.1, "mean_absolute_difference_in_changes_between_members_as_percent_of_their_mean_size": 33.3}, "rev-vdW-DF2 against r²SCAN+rVV10": {"on_each_member's_sign": {"agree": 2, "disagree": 0}, "on_each_pair's_order": {"agree": 1, "disagree": 0}, "mean_difference": 0.205, "mean_absolute_difference_as_percent_of_the_mean_size": 11.4, "mean_absolute_difference_in_changes_between_members_as_percent_of_their_mean_size": 50.0}, "ωB97M-V against r²SCAN+rVV10": {"on_each_member's_sign": {"agree": 2, "disagree": 0}, "on_each_pair's_order": {"agree": 0, "disagree": 0, "too_close_to_tell": 1}, "mean_difference": 0.04, "mean_absolute_difference_as_percent_of_the_mean_size": 2.2, "mean_absolute_difference_in_changes_between_members_as_percent_of_their_mean_size": 66.7}, "RPBE against r²SCAN+rVV10": {"on_each_member's_sign": {"agree": 2, "disagree": 0}, "on_each_pair's_order": {"agree": 1, "disagree": 0}, "mean_difference": 0.885, "mean_absolute_difference_as_percent_of_the_mean_size": 49.2, "mean_absolute_difference_in_changes_between_members_as_percent_of_their_mean_size": 416.7}}}, {"quantity": "the reaction energy, in eV", "methods_and_checks": ["A model of a step in thermal atomic layer etching. Materials and reagents are varied systematically, so this pair needn't be a known or workable etch. A star marks what is bound to the surface. Each gas is the one written molecule, though some would condense or form dimers, as those of Al and Ga do strongly. Plane-wave PAW DFT on slabs in the DFT code, with no zero-point terms. A learned potential proposed the structures, r²SCAN+rVV10 converged them, and any other method is a single point on those. This sort missed our check against the temperatures at which chlorosilanes begin to exchange Cl for F on fluoride powders, which tests only an order. Over 14 cases, the path's highest point over the free reagent in r²SCAN+rVV10 put 16 of 22 like pairs (73%) in the measured order, where the mark was 75% and chance gives 50%. No other reagent or sort of surface was tested. Si(CH₃)₄, which doesn't react, lay above SiCl₄ on 5 of the 5 fluorides that have both values, where the mark was 5 of 6. No single step's measured barrier was found. RPBE has no dispersion term, so can put a state that dispersion binds, as it does a large adsorbed molecule, far too high. The methods' agreement is therefore also counted without it. A search with twice the effort and another seed led DFT to a highest saddle or a product over 0.1 eV lower in 8 of 28 repeated cases (by up to 1.19 eV), and to another sort of outcome in 3. On bare oxides alone, it found a lower one in 4 of 7. "], "members": [{"member": "CH₃", "note": "F* + Al(CH₃)₃ → CH₃* + AlF(CH₃)₂. It's on the prepared surface, which can rebuild to a lower form. Its own record lists a doubt.", "r²SCAN+rVV10": -0.43, "HSE06-D3(BJ)": -0.47, "rev-vdW-DF2": -0.48, "RPBE": -0.39, "ωB97M-V": -0.48}, {"member": "Cl", "note": "F* + AlCl(CH₃)₂ → Cl* + AlF(CH₃)₂. It's on the prepared surface, which can rebuild to a lower form. Its own record lists a doubt.", "r²SCAN+rVV10": -0.02, "HSE06-D3(BJ)": -0.06, "rev-vdW-DF2": -0.04, "RPBE": 0.04, "ωB97M-V": -0.04}, {"member": "H", "note": "F* + AlH(CH₃)₂ → H* + AlF(CH₃)₂. It's on the prepared surface, which can rebuild to a lower form. Its own record lists a doubt.", "r²SCAN+rVV10": -0.23, "HSE06-D3(BJ)": -0.23, "rev-vdW-DF2": -0.29, "RPBE": -0.28, "ωB97M-V": -0.26}], "agreement": {"margin": 0.03, "all methods but RPBE": {"on_each_member's_sign": {"agree": 2, "disagree": 0, "too_close_to_tell": 1}, "on_each_pair's_order": {"agree": 3, "disagree": 0}}, "all methods": {"on_each_member's_sign": {"agree": 2, "disagree": 1}, "on_each_pair's_order": {"agree": 3, "disagree": 0}}, "HSE06-D3(BJ) against r²SCAN+rVV10": {"on_each_member's_sign": {"agree": 2, "disagree": 0, "too_close_to_tell": 1}, "on_each_pair's_order": {"agree": 3, "disagree": 0}, "mean_difference": -0.0267, "mean_absolute_difference_as_percent_of_the_mean_size": 11.8, "mean_absolute_difference_in_changes_between_members_as_percent_of_their_mean_size": 9.8}, "rev-vdW-DF2 against r²SCAN+rVV10": {"on_each_member's_sign": {"agree": 2, "disagree": 0, "too_close_to_tell": 1}, "on_each_pair's_order": {"agree": 3, "disagree": 0}, "mean_difference": -0.0433, "mean_absolute_difference_as_percent_of_the_mean_size": 19.1, "mean_absolute_difference_in_changes_between_members_as_percent_of_their_mean_size": 9.8}, "ωB97M-V against r²SCAN+rVV10": {"on_each_member's_sign": {"agree": 2, "disagree": 0, "too_close_to_tell": 1}, "on_each_pair's_order": {"agree": 3, "disagree": 0}, "mean_difference": -0.0333, "mean_absolute_difference_as_percent_of_the_mean_size": 14.7, "mean_absolute_difference_in_changes_between_members_as_percent_of_their_mean_size": 7.3}, "RPBE against r²SCAN+rVV10": {"on_each_member's_sign": {"agree": 2, "disagree": 0, "too_close_to_tell": 1}, "on_each_pair's_order": {"agree": 3, "disagree": 0}, "mean_difference": 0.0167, "mean_absolute_difference_as_percent_of_the_mean_size": 22.1, "mean_absolute_difference_in_changes_between_members_as_percent_of_their_mean_size": 26.8}}}]}